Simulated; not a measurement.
{"formula": "CaMgSe2", "space_group": "R-3m", "property": "relaxed structure and formation energy", "method": {"name": "r²SCAN", "program": "dft", "known_error": "On compounds other than oxides and halides in our tests, it missed measured formation enthalpies by 0.06 eV per atom and volumes by 1.6% on average. Its competing phases and elements may have used any of our builds. Put on one zero, their energies agreed within 0.13 meV per atom in nine of ten, but about one magnetic run in fifty ended in another state."}, "notes": ["A learned potential took the relaxation's first steps, and DFT finished it. No distortion of lower symmetry was looked for, except any that an order of spins or orbitals brings, so the crystal may be unstable against one.", "The hull is built from a list of measured and predicted phases of these elements, in the same method. Most of those were relaxed by a learned potential and then loosely by DFT, which in a few left the potential's cell as it was.", "The formation energy is relative to fcc Ca, hcp Mg and trigonal Se.", "Our list of phases has no other structure of this formula, so none was compared.", "The gap in r²SCAN is typically 20 to 30% too narrow, by our tests."], "structure": {"cell": {"a": 4.034, "c": 19.771}, "sites": [["Ca", "3a", 0, 0, 0], ["Mg", "3b", 0, 0, 0.5], ["Se", "6c", 0, 0, 0.2433]], "relaxed_in": "r²SCAN", "before_relaxation": {"source": "a calculated one from the Alexandria database", "space_group": "R-3m", "cell": {"a": 4.061, "c": 19.85}, "sites": [["Ca", "3a", 0, 0, 0], ["Mg", "3b", 0, 0, 0.5], ["Se", "6c", 0, 0, 0.2432]]}}, "values": {"formation_energy_eV_per_atom": -1.872, "energy_above_hull_meV_per_atom": 27, "cohesive_energy_eV_per_atom": 4.08, "band_gap_eV": 2.9, "gap_is_direct": false, "least_direct_gap_eV": 3.46, "density_g_per_cm3": 3.98, "volume_Å3_per_atom": 23.22, "magnetic_order": "none", "dimensions_of_bonding": 3, "is_polar": false, "nearest_neighbours_Å": {"Mg–Se": 2.78, "Ca–Se": 2.93}, "neighbours": {"Ca": "6 Se at 2.93 Å [CaSe₆ octahedron, angles 87 to 93°]", "Mg": "6 Se at 2.78 Å [MgSe₆ octahedron, angles 87 to 93°]", "Se": "3 Mg at 2.78 Å and 3 Ca at 2.93 Å"}, "lowest_mixture_of_other_formulas": [{"formula": "CaSe", "space_group": "Fm-3m", "share_of_atoms": 0.5, "formation_energy_eV_per_atom": -2.324, "structure_is_from": "the Materials Project"}, {"formula": "MgSe", "space_group": "P6_3mc", "share_of_atoms": 0.5, "formation_energy_eV_per_atom": -1.473, "structure_is_from": "the Materials Project"}], "energy_above_that_mixture_meV_per_atom": 27}, "notes_on_the_results": {"notes": ["Through its 6 Se, Ca shares edges with 6 Ca and 6 Mg, and corners with 6 Mg. Through its 6 Se, Mg shares edges with 6 Ca and 6 Mg, and corners with 6 Ca.", "The MgSe in the mixture lies 11 meV per atom below a measured form, which is in space group Fm-3m (COD 9008673).", "No moments survive from a start with parallel spins.", "The band gap is indirect, from Γ to the zone-boundary point k = (0, 0.5, 1). The least direct gap lies at Γ. Here k is in the reciprocal axes of the conventional cell."]}, "run_times": {"relaxation_and_ground_state": ["The learned potential PET-MAD, first guess at the structure, which DFT may not use (4 atoms): 15 s on 4 vCPUs (Intel Xeon).", "r²SCAN single point, 2 runs (4 atoms): 7 s (500 k-points) and 8 s (108 k-points, spin-polarised) on 4 vCPUs (AMD EPYC).", "r²SCAN relaxation (4 atoms, 108 k-points, 3 steps): 6 s on 4 vCPUs (AMD EPYC).", "r²SCAN single point with band energies, 2 runs (4 atoms, 108 k-points): 4 s (bands at 8 k-points) and 7 s (bands at 68 k-points) on 4 vCPUs (AMD EPYC).", "Together these used 3.1 vCPU-minutes."]}}